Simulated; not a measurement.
{"formula": "CaSeO3", "space_group": "Pnma", "property": "effective masses", "method": {"name": "r²SCAN without spin–orbit coupling or phonons, as the bare bands' conductivity masses, averaged over each edge's carriers at 300 K", "program": "The DFT code and BoltzTraP2 26.3.1", "known_error": "In our tests against HSE06 with spin–orbit coupling, r²SCAN's mean masses were 8% off for the electrons of 12 semiconductors and 13% off for the holes of nine, which were mostly too light."}, "notes": ["A carrier's mass is the harmonic mean over directions.", "The distance to the next band is the least at one k-point, among the states within 0.1 eV of the edge.", "Coordinates of k are in the reciprocal axes of the conventional cell.", "The remaining notes are on the crystal's structure and ground state.", "The gap in r²SCAN is typically 20 to 30% too narrow, by our tests."], "caution": "The crystal's structure or ground state is in some doubt; see the notes after the results.", "structure": {"cell": {"a": 6.44, "b": 8.346, "c": 5.362}, "sites": [["Ca", "4a", 0, 0, 0], ["Se", "4c", 0.0287, 0.25, 0.4834], ["O", "4c", 0.0794, 0.25, 0.796], ["O", "8d", 0.1724, 0.0923, 0.3731]], "relaxed_in": "r²SCAN", "starting_structure": "a calculated one from the Alexandria database"}, "values": {"electron_mass_mₑ": 1.9, "electron_masses_by_direction_mₑ": {"along b": 1.5, "along a": 2.3, "along c": 2.4}, "electron_density_of_states_mass_mₑ": 4.1, "effective_density_of_conduction_states_at_300_K_per_cm3": 2.1e+20, "conduction_bottom_at": "zone-boundary point k = (0, 0.5, 0.5)", "distance_to_the_next_conduction_band_eV": 0.0, "hole_mass_mₑ": 1.9, "hole_masses_by_direction_mₑ": {"along a": 1.1, "along c": 1.9, "along b": 6.1}, "hole_density_of_states_mass_mₑ": 2.2, "effective_density_of_valence_states_at_300_K_per_cm3": 8.2e+19, "valence_top_at": "Γ", "distance_to_the_next_valence_band_eV": 0.0}, "ground_state": {"method": "r²SCAN", "program": "dft", "energy_above_hull_meV_per_atom": 22, "magnetic_order": "none"}, "notes_on_the_results": {"notes": ["Two bands meet at the conduction bottom, to within 5 meV.", "The remaining notes are on the crystal's structure and ground state.", "The crystal lies 22 meV per atom above another structure of this formula, one from the Materials Project in space group P2_1/c."]}, "run_times": {"this_property": ["r²SCAN single point with band energies, 6 runs (20 atoms, 36 k-points): from 10 s (bands at 42 k-points) to 21 s (bands at 320 k-points) on 16 vCPUs (AMD EPYC), summing to 96 s.", "r²SCAN single point with band energies (20 atoms, 36 k-points, bands at 1 k-point): 11 s on 4 vCPUs (AMD EPYC).", "BoltzTraP2, band interpolation and Boltzmann transport (20 atoms, 8 bands, 691 irreducible k-points): 16 s on 4 vCPUs (Intel Xeon).", "Together these used 27 vCPU-minutes."]}}